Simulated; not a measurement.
{"material": "amorphous SiO₂/largely crystalline HfO₂ with an oxide layer of 75% Ba and 25% Po", "family": "dipole layers between amorphous silica and largely crystalline hafnia", "design": {"dopant": "Ba", "codopant": "Po", "share": 25}, "added_cations_1e14_per_cm2": {"Ba": 5.44, "Po": 1.81}, "method": "Learned potentials made this structure. NEP89 quenched the two films, and PET-MAD relaxed them, and then, with every mass set to 25 u, melted the middle of the stack at 5000 K, held it at 3200 K for 4.5 ps, cooled it to 1400 K in 9 ps and then to 100 K, and relaxed it. r²SCAN at 500 eV (PAW, Γ point, dipole correction) then relaxed it for up to 12 steps, towards 0.12 eV/Å. Atoms tagged 0 stayed where the potentials put them, and those tagged 2 moved as one body. The undoped stacks' and crystalline oxides' values were calculated beforehand in the DFT code, with the same PAW files. A threshold shift is the vacuum step of a blank, which is the same stack with a layer of HfO₂, less this stack's.", "check_against_measurements": "This method missed its check: for six elements, differences between mean shifts were 0.32 V off, where 0.25 was allowed and predicting no change gives 0.44. That supports a large change's direction, and not its size. The other quantities are unchecked. No measured shift was compared for Ba. No measured shift was compared for Po.", "limits": "There is no silicon channel, gate metal or fixed charge, and the layer was put at the interface by hand. The potentials have no explicit long-range electrostatics. PET-MAD's energies favour large dipoles more than r²SCAN's do, so it probably exaggerates differences between layers. The slab's free faces can set its gap. The melt's height is fixed by an assumed volume for each oxide, which the added thickness mostly repeats.", "note": "This is one small glass. Its step scatters from glass to glass by 0.6 to 1.2 V, depending on the layer, so only the mean of many is a prediction. A state's shares are as the DFT code divides it among the atoms, and another division would give other shares.", "zero_of_the_shifts": "The blank only adds HfO₂ to HfO₂, which should shift nothing, yet its vacuum step lies 0.26 ± 0.05 V from that of the stack with no layer, for an unknown cause. So the zero of these shifts is unsure by about that much, and those from the blank were mostly more negative than the measured ones.", "threshold_shift_of_all_cells_V": {"mean": -1.208, "standard_error": 0.083, "cells": 128, "mean_from_the_stack_with_no_layer": -0.944}, "r2SCAN": {"vacuum_step_hafnia_less_silica_eV": 0.695, "slab_gap_eV": 3.274, "highest_filled_state_shares": {"Si": 0.0, "O": 0.95, "Hf": 0.04, "Ba": 0.0, "Po": 0.0}, "lowest_empty_state_shares": {"Si": 0.04, "O": 0.52, "Hf": 0.05, "Ba": 0.05, "Po": 0.33}, "threshold_shift_V": -1.657, "largest_force_left_eV_per_angstrom": 0.739, "dopants": {"Ba": {"effective_coordination_number": 5.45, "oxygen_bond_angstrom": 2.718, "share_of_its_oxygens_on_Si": 0.5, "share_of_its_oxygens_on_Hf": 0.57}, "Po": {"effective_coordination_number": 4.22, "oxygen_bond_angstrom": 2.12, "share_of_its_oxygens_on_Si": 0.14, "share_of_its_oxygens_on_Hf": 0.57}}, "Si_O_Si_bridges": 41, "oxygens_on_one_Si": 14, "O_O_bonds": 0}, "structure_from_the_learned_potentials": {"cell_angstrom": [10.5, 10.5, 30.0], "elements": "Si O Si O O Si Si O Si O O O O Si O Si O O O O Si O Si O O Si Si Si O O O O Si O O Si O O O Si O O O Si O Si O O O O O O O Si Si O O O O O O O Si Si Si O Si O O Si O O Hf Hf Hf Hf Hf O O O Hf Hf O Hf Hf O O O O O O Hf O O O O O O Hf Hf O Hf O O O O O O Hf O O O Hf O Hf O Hf Hf O O O O O Hf O Hf O O O O O Hf Hf O Hf Hf O O O O O O O O Ba Ba O O O Po Ba O Ba Po Ba O O O O O Ba O", "tags": "111100101001000000000101111000010101001010100010101100110001111111110011222122222111221121121212111112121112121222121121221212121221122121112122111111111111111111", "positions_angstrom": [[7.828, 5.044, 9.054], [5.887, 2.459, 14.955], [3.117, 1.142, 10.868], [8.96, 0.833, 16.213], [0.617, 8.298, 5.915], [5.634, 7.336, 8.595], [5.796, 3.251, 13.52], [6.863, 6.361, 9.045], [8.354, 9.86, 16.571], [8.092, 10.269, 7.991], [0.619, 5.64, 6.05], [4.954, 7.879, 9.946], [3.835, 1.949, 5.424], [0.667, 4.243, 6.88], [4.625, 6.351, 7.769], [8.202, 0.136, 6.396], [4.425, 3.103, 7.666], [7.179, 9.641, 5.584], [0.771, 4.534, 8.479], [8.822, 2.155, 8.625], [4.677, 1.736, 8.504], [7.718, 4.093, 10.416], [8.435, 2.931, 7.258], [2.354, 8.648, 10.007], [6.642, 4.627, 13.648], [2.732, 3.158, 13.122], [4.988, 9.8, 12.432], [1.352, 7.004, 6.51], [7.817, 1.752, 6.274], [5.42, 7.312, 5.423], [9.778, 3.491, 6.558], [10.307, 9.385, 10.529], [3.579, 0.453, 6.067], [1.289, 6.638, 12.982], [2.006, 3.444, 6.448], [3.535, 7.913, 10.782], [9.753, 10.49, 5.916], [1.272, 7.04, 8.144], [3.196, 6.334, 11.056], [5.799, 8.831, 5.989], [4.065, 8.377, 12.275], [2.869, 7.014, 5.962], [4.291, 0.07, 11.175], [7.788, 0.97, 9.039], [6.238, 1.427, 8.828], [0.658, 9.84, 6.412], [9.226, 5.881, 8.925], [2.009, 0.063, 5.858], [0.64, 6.004, 10.614], [0.725, 9.852, 8.021], [7.931, 1.134, 10.653], [9.077, 2.666, 12.342], [3.978, 0.544, 7.645], [3.627, 3.347, 6.27], [1.804, 5.812, 11.716], [1.795, 0.599, 10.127], [5.976, 8.555, 7.582], [4.214, 4.76, 5.671], [7.401, 4.099, 7.781], [6.948, 9.748, 15.655], [6.814, 5.074, 16.279], [3.88, 2.136, 9.858], [6.825, 5.804, 14.83], [0.353, 5.97, 9.044], [7.83, 2.67, 11.375], [4.268, 3.662, 13.203], [1.084, 9.701, 9.645], [8.276, 6.361, 14.432], [4.566, 9.791, 5.506], [4.319, 6.324, 6.166], [9.499, 8.773, 16.313], [1.921, 4.262, 12.2], [6.953, 4.609, 23.045], [9.54, 2.855, 24.144], [4.29, 9.858, 24.137], [1.774, 3.778, 16.534], [9.542, 9.855, 24.141], [8.393, 1.109, 24.569], [5.544, 6.356, 22.561], [2.822, 6.358, 22.756], [1.706, 4.608, 23.048], [1.414, 6.316, 19.761], [7.527, 4.76, 20.926], [1.221, 2.717, 19.995], [9.539, 6.354, 24.143], [5.584, 4.611, 24.52], [6.854, 8.126, 20.931], [1.928, 4.48, 20.81], [0.333, 8.11, 24.51], [1.611, 8.02, 20.91], [1.753, 4.733, 18.34], [1.706, 8.109, 23.04], [7.353, 1.198, 20.737], [8.392, 4.608, 24.572], [9.234, 8.702, 20.355], [0.333, 4.604, 24.518], [5.45, 1.524, 17.351], [2.421, 9.893, 18.993], [9.74, 2.006, 17.628], [5.387, 0.455, 15.577], [1.349, 0.986, 20.92], [6.955, 8.103, 23.042], [7.664, 9.709, 18.043], [2.819, 2.86, 22.76], [1.296, 2.207, 17.883], [7.498, 6.694, 18.675], [2.906, 7.693, 16.731], [0.295, 2.85, 22.562], [3.776, 4.322, 19.134], [8.074, 6.354, 22.75], [10.117, 0.301, 18.786], [5.54, 2.866, 22.56], [6.956, 1.108, 23.042], [2.819, 9.859, 22.748], [7.503, 9.807, 19.982], [5.582, 1.11, 24.509], [3.994, 0.597, 18.581], [0.545, 9.698, 20.191], [8.393, 8.101, 24.569], [5.383, 10.023, 19.427], [8.069, 2.86, 22.755], [3.143, 8.112, 24.567], [5.765, 3.81, 19.105], [4.29, 2.86, 24.146], [0.757, 7.843, 18.396], [1.704, 1.108, 23.042], [3.31, 2.353, 19.522], [3.143, 1.107, 24.568], [10.264, 3.572, 16.336], [0.292, 9.859, 22.556], [5.584, 8.109, 24.513], [6.023, 3.414, 17.127], [8.313, 6.637, 20.388], [3.142, 4.612, 24.577], [4.291, 6.359, 24.146], [7.689, 3.047, 19.993], [5.542, 9.854, 22.553], [3.582, 6.262, 19.439], [6.415, 2.53, 12.205], [1.313, 8.555, 14.849], [0.299, 6.354, 22.563], [5.623, 6.848, 14.701], [0.333, 1.103, 24.516], [8.066, 9.856, 22.76], [9.425, 6.254, 17.042], [5.537, 7.648, 17.317], [4.606, 0.034, 13.81], [1.455, 5.578, 15.56], [9.715, 2.887, 19.63], [1.436, 9.159, 16.968], [9.338, 10.293, 12.592], [2.621, 1.798, 12.261], [10.002, 4.474, 13.827], [2.615, 7.038, 14.699], [6.612, 6.971, 12.057], [2.104, 3.031, 14.59], [10.005, 5.875, 19.704], [3.9, 10.225, 16.688], [7.845, 2.862, 17.952], [3.986, 4.01, 17.128], [4.247, 8.241, 20.839], [6.532, 9.424, 12.283]]}, "structure_after_r2SCAN": {"cell_angstrom": [10.5, 10.5, 30.0], "elements": "Si O Si O O Si Si O Si O O O O Si O Si O O O O Si O Si O O Si Si Si O O O O Si O O Si O O O Si O O O Si O Si O O O O O O O Si Si O O O O O O O Si Si Si O Si O O Si O O Hf Hf Hf Hf Hf O O O Hf Hf O Hf Hf O O O O O O Hf O O O O O O Hf Hf O Hf O O O O O O Hf O O O Hf O Hf O Hf Hf O O O O O Hf O Hf O O O O O Hf Hf O Hf Hf O O O O O O O O Ba Ba O O O Po Ba O Ba Po Ba O O O O O Ba O", "tags": "111100101001000000000101111000010101001010100010101100110001111111110011222122222111221121121212111112121112121222121121221212121221122121112122111111111111111111", "positions_angstrom": [[7.873, 5.071, 9.012], [5.877, 3.263, 14.554], [3.045, 1.219, 10.863], [9.434, 1.528, 15.925], [0.617, 8.298, 5.915], [5.634, 7.336, 8.595], [5.827, 3.893, 13.045], [6.863, 6.361, 9.045], [8.51, 10.681, 16.028], [8.092, 10.269, 7.991], [0.619, 5.64, 6.05], [5.011, 7.942, 9.924], [3.835, 1.949, 5.424], [0.667, 4.243, 6.88], [4.625, 6.351, 7.769], [8.202, 0.136, 6.396], [4.425, 3.103, 7.666], [7.179, 9.641, 5.584], [0.771, 4.534, 8.479], [8.822, 2.155, 8.625], [4.677, 1.736, 8.504], [8.036, 4.128, 10.341], [8.435, 2.931, 7.258], [2.412, 8.725, 9.917], [6.556, 5.333, 13.014], [2.787, 3.463, 12.925], [5.039, 9.88, 12.317], [1.352, 7.004, 6.51], [7.817, 1.752, 6.274], [5.42, 7.312, 5.423], [9.778, 3.491, 6.558], [10.307, 9.259, 10.53], [3.579, 0.453, 6.067], [1.411, 6.961, 12.864], [2.006, 3.444, 6.448], [3.587, 7.967, 10.717], [9.753, 10.49, 5.916], [1.272, 7.04, 8.144], [3.138, 6.41, 10.884], [5.799, 8.831, 5.989], [4.013, 8.512, 12.2], [2.869, 7.014, 5.962], [4.232, 0.176, 11.124], [7.788, 0.97, 9.039], [6.238, 1.427, 8.828], [0.658, 9.84, 6.412], [9.224, 5.987, 8.766], [2.009, 0.063, 5.858], [0.506, 6.128, 10.598], [0.725, 9.852, 8.021], [8.012, 1.171, 10.642], [9.192, 2.68, 12.377], [3.978, 0.544, 7.645], [3.627, 3.347, 6.27], [1.761, 6.02, 11.635], [1.654, 0.601, 10.279], [5.976, 8.555, 7.582], [4.214, 4.76, 5.671], [7.401, 4.099, 7.781], [7.034, 10.899, 15.324], [7.304, 5.545, 15.59], [3.758, 2.158, 9.773], [7.006, 6.424, 14.221], [0.341, 5.989, 9.012], [8.001, 2.71, 11.325], [4.264, 4.037, 12.649], [1.07, 9.673, 9.652], [8.462, 6.884, 13.659], [4.566, 9.791, 5.506], [4.319, 6.324, 6.166], [9.256, 9.498, 15.292], [1.761, 4.459, 12.119], [7.512, 5.61, 22.631], [10.099, 3.857, 23.73], [4.848, 10.859, 23.722], [2.115, 4.454, 16.35], [10.101, 10.856, 23.727], [8.952, 2.11, 24.155], [6.102, 7.358, 22.146], [3.381, 7.359, 22.342], [2.265, 5.61, 22.634], [1.848, 7.305, 19.384], [7.927, 5.732, 20.536], [1.531, 3.804, 19.723], [10.098, 7.356, 23.729], [6.143, 5.613, 24.106], [7.426, 9.121, 20.464], [2.474, 5.513, 20.478], [0.892, 9.112, 24.096], [2.095, 9.027, 20.485], [2.11, 5.404, 18.128], [2.265, 9.11, 22.626], [7.74, 2.127, 20.379], [8.951, 5.61, 24.158], [9.803, 9.5, 19.979], [0.892, 5.605, 24.103], [5.676, 2.358, 16.977], [2.676, 10.766, 18.587], [10.021, 2.796, 17.407], [5.376, 1.352, 15.149], [1.788, 1.999, 20.52], [7.514, 9.105, 22.627], [8.093, 10.32, 17.56], [3.378, 3.862, 22.346], [1.556, 2.904, 17.686], [7.999, 7.441, 18.204], [3.55, 8.723, 16.165], [0.854, 3.852, 22.148], [4.166, 5.246, 18.83], [8.633, 7.356, 22.336], [10.029, 1.226, 18.839], [6.099, 3.868, 22.146], [7.515, 2.11, 22.628], [3.378, 10.86, 22.334], [8.165, 10.778, 19.49], [6.141, 2.111, 24.094], [4.312, 1.586, 18.318], [0.965, 10.701, 19.988], [8.952, 9.103, 24.155], [5.763, 11.011, 18.991], [8.627, 3.861, 22.341], [3.702, 9.113, 24.153], [6.156, 4.756, 18.715], [4.849, 3.861, 23.732], [1.333, 8.46, 17.77], [2.262, 2.109, 22.628], [3.696, 3.3, 19.239], [3.702, 2.108, 24.153], [10.582, 4.336, 16.145], [0.85, 10.861, 22.142], [6.142, 9.11, 24.099], [6.328, 4.211, 16.768], [8.782, 7.53, 19.94], [3.701, 5.613, 24.163], [4.85, 7.36, 23.732], [8.012, 3.982, 19.649], [6.101, 10.855, 22.139], [3.972, 7.213, 18.935], [6.524, 2.864, 12.015], [1.544, 9.124, 14.517], [0.857, 7.355, 22.149], [5.88, 7.52, 14.501], [0.892, 2.105, 24.102], [8.624, 10.857, 22.345], [9.839, 7.182, 16.475], [6.07, 8.44, 16.897], [4.692, 0.164, 13.685], [1.863, 6.257, 15.452], [10.04, 3.887, 19.288], [2.065, 10.025, 16.602], [10.264, 10.64, 13.01], [2.597, 2.006, 12.221], [9.933, 4.688, 13.724], [2.904, 7.645, 14.395], [8.173, 7.822, 11.305], [2.413, 3.444, 14.481], [10.484, 6.737, 19.321], [3.851, 11.392, 16.377], [8.111, 3.557, 17.628], [4.319, 4.84, 16.809], [4.842, 9.138, 20.42], [6.56, 9.613, 11.996]]}, "run_times": ["melt and quench of 2 cells with the learned potential PET-MAD, 64 runs (162 atoms): 1,970 to 12,846 s each on 4 vCPUs (AMD EPYC, Intel Xeon).", "r²SCAN relaxation, 128 runs (162 atoms): 371 to 2,532 s each on 16 vCPUs (AMD EPYC, Intel Xeon).", "HSE06 single point, 4 runs (162 atoms): 584 to 1,464 s each on 16 vCPUs (AMD EPYC, Intel Xeon)."]}